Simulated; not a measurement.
{"formula": "Y2S3", "space_group": "P2_1/m", "property": "each d shell's own U and V, and the gap and moments with them", "method": {"name": "linear response for U and V, starting from the crystal as relaxed in r²SCAN", "program": "dft", "settings": {"element": "Y"}, "run_in": "PBEsol+U+V", "as_run": ["The DFT code calculated U and V by linear response in PBEsol, without spin and with no atom moved, and repeated that until they were self-consistent."], "by_quantity": ["band gap: PBEsol with its own U and V"], "in_general": "U, the repulsion within a d shell, and V, that with the ligands' p shells, come from their occupations' response to shifted levels, self-consistently in PBEsol, on the ground state's structure and magnetic order. A U belongs to its functional and orbitals, here the 2+ ions'. Gaps missed measured ones by 0.7 eV on average. A 3d oxide's valence top can be falsely O p, as in LiCoO₂. The DFT code calculates the states, their responses and each U and V. Our own scripts take means, gaps and orbitals' shares from its outputs, and the middle of any V that it gives only as a range.", "caveats": ["U and V are calculated, but the orbitals on which they act were chosen here partly for giving gaps nearer to some measured ones, perhaps including this crystal's."]}, "notes": ["The DFT code calculated U and V by linear response in PBEsol, without spin and with no atom moved, and repeated that until they were self-consistent."], "structure": {"cell": {"a": 10.201, "b": 4.033, "c": 17.646, "beta": 98.63}, "sites": [["Y", "2e", 0.013, 0.25, 0.101], ["Y", "2e", 0.3112, 0.25, 0.4798], ["Y", "2e", 0.3126, 0.25, 0.7796], ["Y", "2e", 0.3757, 0.25, 0.0699], ["Y", "2e", 0.6702, 0.25, 0.7185], ["Y", "2e", 0.9513, 0.25, 0.3852], ["S", "2e", 0.1323, 0.25, 0.9687], ["S", "2e", 0.1816, 0.25, 0.3184], ["S", "2e", 0.2306, 0.25, 0.6273], ["S", "2e", 0.4484, 0.25, 0.9248], ["S", "2e", 0.4928, 0.25, 0.2319], ["S", "2e", 0.5491, 0.25, 0.5757], ["S", "2e", 0.7897, 0.25, 0.8687], ["S", "2e", 0.8619, 0.25, 0.2177], ["S", "2e", 0.8844, 0.25, 0.5327]], "relaxed_in": "r²SCAN", "starting_structure": "a measured one from the Crystallography Open Database"}, "values": {"mean_U_by_linear_response_in_eV": 2.7, "mean_V_to_the_ligands_by_linear_response_in_eV": 0.46, "band_gap_by_PBEsol+U+V_in_eV": 2.09, "largest_moment_of_an_atom_by_PBEsol+U+V_in_μB": 0, "d_share_of_the_valence-band_top_by_PBEsol+U+V_in_%": 4}, "notes_on_the_results": {"notes": ["U: Y1 2.73, Y2 2.65, Y3 2.75, Y4 2.63, Y5 2.78 and Y6 2.64 eV. V: Y–S 0.55 eV at 2.63 Å and 0.34 to 0.41 eV at 2.96 Å, with 0.38 to 0.56 eV at lengths between.", "Raising the d levels of one Y atom drives electrons out of its shell at 0.273 per eV with the potential held, and at 0.164 once the other electrons have responded, on average over the Y atoms. U is roughly the difference of those two rates' reciprocals.", "Occupations of the natural d orbitals, out of 1: Y1, 1.28 electrons, 0.21 × 2, 0.07 × 3 of each spin; Y2, 1.34 electrons, 0.20, 0.18, 0.15, 0.08 × 2 of each spin; Y3, 1.29 electrons, 0.21 × 2, 0.07 × 3 of each spin. The other atoms' are left out.", "Band gap: U and V give 2.09 eV, the same U alone gives 1.98 eV, and plain PBEsol gives 1.40 eV.", "Within 0.3 eV of the k-mesh's band edges, the valence band is 94% S p and 4% Y d, and the conduction band 78% Y d, 5% S p and 17% other orbitals. Here d is counted on the 2+ ions' orbitals, and the other orbitals are all the rest, such as s bands and the other cations' empty shells."]}, "run_times": {"this_calculation": ["PBEsol+U+V self-consistent Hubbard parameters by DFPT with ground states and bands (30 atoms, 6 k-points, 2-point q-mesh): 8.3 min on 32 vCPUs (AMD EPYC)."]}}